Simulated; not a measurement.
{"formula": "C9H12N6O5", "space_group": "P-1", "property": "refractive index and optical absorption", "method": {"name": "r²SCAN+rVV10 by independent particles, moved to HSE06's gap, without excitons, local fields, phonons or spin–orbit coupling", "program": "dft", "known_error": "In our tests on three crystals of molecules or rare-gas atoms the refractive index was 6 to 9% too high, partly because their relaxed cells are denser than the measured ones."}, "notes": ["Local fields, which are strong in a molecule or a molecular ion, would lower the index most along its bonds, and can halve the birefringence, though they hardly changed a carbonate's.", "The onsets rest on HSE06's gap, which is too narrow in such crystals, and leave out excitons, which lower a real edge and so take back much of that error, or reverse it. In our two tests, that gap lay 0.3 and 0.4 eV above the measured edge of absorption.", "Coordinates of k are in the reciprocal axes of the conventional cell.", "The remaining notes are on the crystal's structure and ground state.", "In a crystal of molecules, the gap in r²SCAN+rVV10 was typically 35 to 45% narrower than by G₀W₀ in our tests."], "caution": "Some of these results are doubtful; see the notes after them.", "values": {"refractive_index_at_long_wavelengths": 1.75, "electronic_permittivity": 3.08, "refractive_index_at_589_nm": 1.8, "refractive_index_at_589_nm_by_polarisation": {"at 41° from b": 1.55, "at 5° from a": 1.77, "at 28° from c": 2.06}, "birefringence_at_long_wavelengths": 0.424, "birefringence_at_589_nm": 0.505, "abbe_number": 19, "onset_of_direct_absorption_at_1_per_μm_eV": 3.42, "onset_above_band_gap_eV": 0.09, "onset_of_direct_absorption_at_10_per_μm_eV": 4.09, "direct_absorption_at_589_nm_per_μm": 0, "efficiency_of_an_ideal_solar_cell_0.5_μm_thick_by_direct_absorption_percent": 0.5}, "structure": {"cell": {"a": 7.41, "b": 8.112, "c": 9.557, "alpha": 80.31, "beta": 89.08, "gamma": 75.64}, "sites": [["C", "2i", 0.0052, 0.2666, 0.0059], ["C", "2i", 0.0793, 0.8594, 0.1722], ["C", "2i", 0.1565, 0.0215, 0.6649], ["C", "2i", 0.1828, 0.6976, 0.9448], ["C", "2i", 0.1887, 0.1582, 0.5436], ["C", "2i", 0.2304, 0.4416, 0.4643], ["C", "2i", 0.3212, 0.7574, 0.0143], ["C", "2i", 0.3964, 0.8926, 0.2091], ["C", "2i", 0.4148, 0.3904, 0.3918], ["H", "2i", 0.0993, 0.3657, 0.1594], ["H", "2i", 0.1246, 0.9862, 0.334], ["H", "2i", 0.1176, 0.4731, 0.3847], ["H", "2i", 0.18, 0.9002, 0.6248], ["H", "2i", 0.1998, 0.3299, 0.6782], ["H", "2i", 0.2296, 0.5564, 0.5101], ["H", "2i", 0.2548, 0.0058, 0.7526], ["H", "2i", 0.2698, 0.2869, 0.038], ["H", "2i", 0.355, 0.0312, 0.2089], ["H", "2i", 0.4102, 0.8231, 0.3181], ["H", "2i", 0.4642, 0.5673, 0.7855], ["H", "2i", 0.472, 0.1394, 0.8439], ["O", "2i", 0.1398, 0.5507, 0.773], ["O", "2i", 0.1958, 0.1345, 0.419], ["O", "2i", 0.408, 0.4698, 0.2591], ["O", "2i", 0.447, 0.7094, 0.5486], ["O", "2i", 0.4825, 0.7393, 0.9759], ["N", "2i", 0.0328, 0.9362, 0.285], ["N", "2i", 0.051, 0.19, 0.8921], ["N", "2i", 0.1369, 0.3087, 0.073], ["N", "2i", 0.2059, 0.3072, 0.5768], ["N", "2i", 0.2484, 0.6087, 0.841], ["N", "2i", 0.2599, 0.84, 0.1289]], "relaxed_in": "r²SCAN+rVV10", "starting_structure": "a measured one from the Crystallography Open Database"}, "ground_state": {"method": "r²SCAN+rVV10", "program": "dft", "energy_above_hull_meV_per_atom": 204, "magnetic_order": "none"}, "notes_on_the_results": {"notes": ["Every transition is moved up by 1.30 eV, which makes the least direct gap 3.37 eV, as in HSE06. The band gap in HSE06 is 3.33 eV, and without phonons nothing is absorbed between the two.", "The transition across r²SCAN+rVV10's least direct gap, at the zone-boundary point k = (0, 0.5, 0.5), is forbidden or nearly so: its Kane energy 2|p|²/m is under 0.01 eV. The first transition at that point whose mean Kane energy is 1 eV or more lies 0.78 eV higher.", "Some polarisation reaches 1 per μm at 3.37 eV, but from 3.52 to 4.03 eV none does, and only at 4.31 eV do they all. The first polarisation lies nearly perpendicular to the ab plane and the last at 48° from b, 52° apart. In between, the strongest absorption falls back to 0.00 per μm, at 3.80 eV.", "Up to 10 eV, the mean ε₂, smoothed by 0.1 eV, has peaks of 5.3 at 4.3 eV, 0.79 at 5.4 eV and 2.8 at 7.0 eV.", "A weaker band lies below the main absorption, and the onset at 1 per μm may be either's."]}, "run_times": {"this_property": ["HSE06 single point with band energies (64 atoms, 18 k-points, bands at 7 k-points): 50 s on 32 vCPUs (Intel Xeon).", "r²SCAN+rVV10 single point with independent-particle optics (64 atoms, 36 k-points, 250 bands, k·p interpolation between the k-points): 64 s on 16 vCPUs (Intel Xeon).", "r²SCAN+rVV10 single point with independent-particle optics (64 atoms, 36 k-points, 1 k-point for the optics, 81 empty bands): 44 s on 16 vCPUs (Intel Xeon).", "Together these used 55 vCPU-minutes."]}}